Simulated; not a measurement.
{"material": "amorphous C₄₅H₂₉Si₂₆ at 1.862 g/cm³", "family": "covalent amorphous films", "design": {"base": "C", "second": "H", "second_percent": 29, "third": "Si", "third_percent": 26, "fourth": null, "fourth_percent": 0, "packing": 77}, "nominal_atomic_percent": {"C": 45.0, "H": 29.0, "Si": 26.0}, "method": "One cell of this glass, which learned potentials quenched from the melt and DFT then relaxed. One cell's values scatter about the glass's. Springs hindered gas molecules from forming while it was hot, and where there is Si they also hinder any O from bonding to C or H. The density is an input. So fast a quench leaves far more dangling bonds than a real film has, and the composition may really crystallise or unmix. VASP then calculated the cells in r²SCAN+rVV10 at one k-point, without spin. A cell counts as relaxed if no force is over 0.15 eV/Å. A learned potential proposes how the ions follow a strain or a field, and directions in which it slides are pinned. That can leave one cell's modulus a fifth too high. The moduli are Voigt's averages, an upper bound. Neighbours are counted within 0.4 Å of the sum of their covalent radii but not across four-membered rings, and their means are over the atoms other than hydrogen. The mean bond length averages each kind of bond's median, and leaves out bonds to hydrogen. The formation energy is from the elements' crystals and molecules, whose runs had their own cutoff and k-meshes, with no correction. The electrons' responses are plain r²SCAN's. The spectrum is of independent electrons on a finer mesh, with the empty bands raised by HSE06's shift. The index is at 633 nm, from ε∞ in a finite field, with that spectrum's dispersion. A defect's absorption can pull a cell's index below √ε∞.", "check_against_measurements": {"summary": "Against measurements on deposited films, at their measured densities, this method's mean error, and its root-mean-square error in a change, were: Young's modulus 15% high and 31% (9 cases, and 4 with no value); index 31% high and 76% (10 cases, and 7 with no value); dielectric constant κ 4% low and 23% (13 cases, and 1 with no value). Over amorphous materials of all sorts, they were 1% high and 2% for 50 bond lengths, and 1% high and 13% for 53 coordination numbers. The index did no better than predicting no change. No formation energy or thermal conductivity was compared.", "properties": {"Young's modulus": {"bar": "missed, with an error in a change of 31%, against a bar of 22% and 143% for predicting no change", "least_change_taken_as_resolved": "37%"}, "dielectric constant κ": {"bar": "missed, with an error in a change of 23%, against a bar of 15% and 40% for predicting no change", "least_change_taken_as_resolved": "27%"}, "mean bond length": {"bar": "missed, with an error in a change of 2.7% among films, against a bar of 2% and 22% for predicting no change", "least_change_taken_as_resolved": "4%"}, "mean coordination number": {"bar": "missed, with an error in a change of 13% (15% among films), against a bar of 10% and 69% for predicting no change", "least_change_taken_as_resolved": "17%"}}, "failed": {"refractive index": "an error in a change of 76%, against a bar of 3.5% and 18% for predicting no change"}}, "atoms_in_the_cell": {"C": 56, "H": 36, "Si": 33}, "density_g_per_cm3": 1.862, "youngs_modulus_gpa": 113.309, "mean_coordination": 3.865, "mean_bond_length_angstrom": 1.848, "formation_energy_ev_per_atom": 0.138, "pressure_gpa": -3.733, "static_dielectric_constant": 6.768, "refractive_index": 2.253, "bulk_modulus_gpa": 61.162, "shear_modulus_gpa": 47.559, "electronic_dielectric_constant": 4.934, "hse06_gap_between_levels_at_gamma_ev": 0.775, "failures": [], "structure_from_the_learned_potential": {"cubic_cell_side_angstrom": 11.341, "positions_angstrom": {"C": [[7.636, 7.956, 6.34], [7.262, 0.835, 2.263], [2.061, 10.807, 0.87], [10.654, 8.557, 1.611], [1.609, 4.999, 0.318], [10.636, 8.875, 7.208], [5.239, 4.729, 1.285], [3.771, 9.62, 6.196], [5.77, 6.972, 7.915], [7.839, 9.296, 2.572], [10.354, 11.186, 1.326], [2.008, 7.403, 5.761], [6.961, 3.894, 3.585], [9.441, 11.304, 8.387], [4.832, 7.0, 4.867], [0.184, 10.167, 10.224], [5.191, 8.224, 10.834], [7.223, 6.753, 4.343], [8.488, 9.565, 10.695], [3.994, 3.356, 8.96], [10.802, 10.574, 4.272], [6.879, 3.087, 6.388], [4.933, 1.494, 7.571], [6.896, 9.2, 5.605], [3.4, 2.496, 0.77], [8.441, 7.199, 5.196], [5.4, 4.466, 11.307], [5.73, 1.335, 10.628], [5.152, 0.057, 0.035], [9.461, 8.129, 4.48], [3.301, 7.389, 2.203], [9.366, 11.116, 4.166], [3.313, 9.758, 9.359], [4.854, 1.791, 3.232], [8.756, 6.184, 1.959], [3.527, 4.312, 3.692], [4.243, 3.865, 5.058], [6.08, 3.594, 7.51], [1.224, 11.032, 7.503], [0.619, 2.112, 10.949], [4.316, 0.434, 2.712], [4.982, 2.918, 7.942], [2.412, 1.545, 4.624], [4.446, 7.243, 7.956], [0.809, 3.099, 2.469], [2.901, 9.732, 4.875], [5.596, 5.985, 2.028], [6.249, 9.136, 2.371], [1.823, 10.295, 2.345], [6.222, 10.415, 8.561], [6.68, 6.765, 6.737], [6.551, 1.88, 5.636], [5.424, 1.06, 6.166], [2.187, 7.704, 10.677], [1.574, 8.6, 4.874], [6.143, 6.246, 5.369]], "H": [[11.3, 8.063, 7.54], [7.334, 1.525, 1.415], [6.69, 1.636, 11.058], [0.04, 3.876, 2.471], [0.169, 0.019, 4.546], [9.158, 0.667, 4.757], [8.642, 6.202, 0.872], [7.89, 3.483, 6.279], [9.622, 5.55, 2.175], [6.149, 7.811, 10.495], [10.96, 2.539, 10.842], [5.864, 5.201, 10.651], [1.371, 7.329, 6.644], [3.949, 1.067, 7.792], [7.437, 1.609, 8.518], [7.711, 9.148, 11.326], [3.026, 2.897, 8.742], [6.346, 4.548, 7.945], [7.407, 6.02, 7.084], [0.998, 11.262, 6.466], [11.34, 7.716, 1.434], [1.08, 2.107, 9.956], [8.927, 6.324, 5.651], [0.537, 5.252, 0.291], [1.368, 7.301, 10.071], [1.898, 5.015, 10.599], [6.339, 6.919, 8.845], [0.282, 2.148, 2.594], [1.812, 1.382, 5.523], [1.904, 6.438, 5.256], [8.992, 7.007, 8.445], [9.486, 0.854, 9.015], [1.149, 3.939, 5.068], [9.194, 0.292, 7.371], [3.716, 4.279, 5.924], [3.882, 4.443, 8.956]], "Si": [[11.334, 10.099, 2.509], [5.225, 7.776, 1.358], [4.608, 2.902, 10.714], [6.086, 8.265, 4.126], [11.002, 9.009, 5.294], [3.571, 0.616, 0.961], [6.678, 2.094, 3.628], [8.778, 11.15, 2.359], [1.918, 9.638, 10.672], [5.808, 10.978, 1.877], [9.188, 7.929, 2.578], [7.256, 5.557, 2.895], [4.147, 6.101, 3.332], [10.119, 9.66, 0.104], [2.791, 11.251, 3.714], [4.348, 3.328, 2.259], [0.395, 0.316, 0.152], [8.896, 8.304, 7.708], [2.742, 10.231, 7.68], [5.065, 10.026, 10.083], [2.406, 6.652, 0.79], [1.905, 3.301, 3.96], [5.639, 10.337, 6.548], [6.054, 4.356, 5.08], [6.193, 0.918, 8.85], [8.305, 9.634, 4.411], [3.782, 7.917, 9.617], [8.119, 10.042, 8.997], [3.781, 7.702, 6.256], [4.196, 1.98, 4.936], [11.087, 10.394, 8.371], [1.66, 3.155, 0.803], [2.47, 8.751, 3.222]]}}, "structure_relaxed_by_dft": {"cubic_cell_side_angstrom": 11.341, "positions_angstrom": {"C": [[7.654, 7.927, 6.331], [7.276, 0.839, 2.294], [2.088, 10.799, 0.865], [10.695, 8.541, 1.611], [1.609, 5.007, 0.335], [10.626, 8.873, 7.213], [5.227, 4.761, 1.26], [3.784, 9.626, 6.211], [5.77, 6.974, 7.906], [7.854, 9.32, 2.573], [10.383, 11.177, 1.333], [2.0, 7.386, 5.782], [7.01, 3.91, 3.608], [9.422, 11.282, 8.417], [4.829, 7.019, 4.86], [0.206, 10.172, 10.215], [5.186, 8.232, 10.828], [7.224, 6.761, 4.329], [8.488, 9.571, 10.751], [3.944, 3.359, 8.958], [10.821, 10.559, 4.283], [6.869, 3.072, 6.427], [4.928, 1.484, 7.614], [6.904, 9.194, 5.611], [3.401, 2.498, 0.775], [8.444, 7.193, 5.182], [5.37, 4.499, 11.276], [5.75, 1.355, 10.635], [5.163, 0.077, 0.04], [9.469, 8.131, 4.481], [3.31, 7.388, 2.199], [9.385, 11.127, 4.163], [3.334, 9.778, 9.355], [4.877, 1.819, 3.231], [8.758, 6.211, 1.951], [3.5, 4.328, 3.673], [4.224, 3.887, 5.055], [6.056, 3.594, 7.539], [1.219, 11.012, 7.476], [0.633, 2.097, 10.932], [4.327, 0.444, 2.733], [4.946, 2.921, 7.953], [2.393, 1.563, 4.593], [4.434, 7.223, 7.949], [0.788, 3.102, 2.449], [2.937, 9.738, 4.877], [5.615, 5.993, 2.014], [6.237, 9.149, 2.376], [1.849, 10.296, 2.357], [6.236, 10.409, 8.569], [6.684, 6.761, 6.727], [6.529, 1.91, 5.658], [5.387, 1.08, 6.166], [2.186, 7.696, 10.662], [1.557, 8.567, 4.884], [6.146, 6.266, 5.361]], "H": [[11.282, 8.042, 7.522], [7.328, 1.547, 1.451], [6.702, 1.674, 11.086], [0.021, 3.889, 2.42], [0.187, 0.016, 4.535], [9.217, 0.723, 4.699], [8.646, 6.246, 0.859], [7.865, 3.499, 6.297], [9.637, 5.583, 2.162], [6.146, 7.817, 10.487], [10.965, 2.513, 10.81], [5.848, 5.224, 10.608], [1.372, 7.321, 6.677], [3.938, 1.052, 7.828], [7.448, 1.625, 8.492], [7.819, 8.877, 11.259], [2.979, 2.882, 8.748], [6.298, 4.57, 7.942], [7.392, 5.998, 7.085], [0.997, 11.169, 6.42], [11.329, 7.646, 1.473], [1.096, 2.074, 9.934], [8.941, 6.311, 5.619], [0.533, 5.267, 0.383], [1.355, 7.305, 10.059], [1.827, 5.058, 10.596], [6.341, 6.924, 8.839], [0.245, 2.155, 2.577], [1.795, 1.394, 5.495], [1.906, 6.413, 5.281], [9.005, 6.975, 8.41], [9.458, 0.831, 9.057], [1.143, 3.937, 5.08], [9.155, 0.274, 7.401], [3.683, 4.322, 5.907], [3.814, 4.448, 8.957]], "Si": [[0.021, 10.087, 2.514], [5.25, 7.784, 1.346], [4.597, 2.903, 10.712], [6.087, 8.282, 4.125], [11.008, 8.99, 5.304], [3.581, 0.619, 0.982], [6.697, 2.103, 3.63], [8.787, 11.131, 2.334], [1.936, 9.638, 10.659], [5.819, 10.987, 1.886], [9.193, 7.955, 2.576], [7.264, 5.569, 2.884], [4.149, 6.108, 3.339], [10.132, 9.651, 0.116], [2.802, 11.257, 3.718], [4.35, 3.341, 2.252], [0.412, 0.297, 0.154], [8.886, 8.297, 7.706], [2.749, 10.235, 7.685], [5.081, 10.044, 10.086], [2.384, 6.669, 0.792], [1.878, 3.313, 3.942], [5.651, 10.314, 6.578], [6.035, 4.375, 5.055], [6.216, 0.909, 8.861], [8.315, 9.651, 4.43], [3.779, 7.934, 9.606], [8.132, 9.993, 9.025], [3.772, 7.711, 6.253], [4.17, 1.993, 4.932], [11.08, 10.381, 8.368], [1.655, 3.146, 0.788], [2.498, 8.758, 3.257]]}}, "run_times": ["melt and quenches on learned NEPs in LAMMPS, and an anneal on PET-MAD-S 1.6, 6 runs (123 to 125 atoms): 5,979 to 8,429 s each on 4 vCPUs (AMD EPYC).", "r²SCAN+rVV10 relaxation in VASP, 6 runs (123 to 125 atoms): 333 to 1,004 s each on 16 vCPUs (AMD EPYC, Intel Xeon).", "r²SCAN response to a field in VASP, 3 runs (124 to 125 atoms): 605 to 2,212 s each on 16 vCPUs (AMD EPYC, Intel Xeon).", "r²SCAN response to a field in VASP (again, by damped steps, as the Born charges had missed their sum rule), 3 runs (124 to 125 atoms): 5,018 to 11,010 s each on 16 vCPUs (AMD EPYC).", "r²SCAN+rVV10 force constants in VASP, 3 runs (124 to 125 atoms): 824 to 1,303 s each on 16 vCPUs (AMD EPYC).", "r²SCAN+rVV10 elastic constants in VASP, 3 runs (124 to 125 atoms): 1,211 to 2,147 s each on 16 vCPUs (AMD EPYC, Intel Xeon).", "HSE06 levels in VASP, 4 runs (124 to 125 atoms): 114 to 627 s each on 16 vCPUs (AMD EPYC, Intel Xeon).", "r²SCAN optical spectrum in VASP, 4 runs (124 to 125 atoms): 486 to 907 s each on 16 vCPUs (AMD EPYC, Intel Xeon).", "r²SCAN response to a field in VASP, with no result: 58 s on 16 vCPUs (Intel Xeon).", "r²SCAN+rVV10 elastic constants in VASP, with no result, 3 runs: 320 to 1,501 s each on 16 vCPUs (AMD EPYC, Intel Xeon)."]}